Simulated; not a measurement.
{"formula": "Rb2MgMnH6", "space_group": "P-3m1", "property": "electric field gradients and quadrupole couplings", "method": {"name": "r²SCAN", "program": "dft", "known_error": "In our tests on 74 crystals, none a known magnet or with a U, 83 quadrupole couplings lay typically 10% from the measured ones, but small ones can be far off, and in four salts with nearly degenerate d orbitals Fe's Mössbauer splittings were mostly 1.6 to 3 times too large."}, "notes": ["The gradients are for atoms at rest. Vzz is the tensor's principal value of largest size. A coupling is the size of eQVzz/h, for the isotope's tabulated quadrupole moment Q (Stone, IAEA, INDC(NDS)-0833, 2021).", "The gradients are those of the magnetic state, whose order, uneven filling of the orbitals or slight distortion can give a site a gradient or an asymmetry that the structure's symmetry forbids. Where it makes a site's atoms differ, the largest is given. An NQR line leaves out the hyperfine field of that order, which would split it.", "Our tests had no ²H.", "The remaining notes are on the crystal's structure and ground state.", "r²SCAN can choose the wrong magnetic order, or give one to a crystal that really has none."], "caution": "The crystal's structure or ground state is in some doubt; see the notes after the results.", "structure": {"cell": {"a": 6.038, "c": 4.898}, "sites": [["Rb", "2d", "1/3", "2/3", 0.2873], ["Mg", "1a", 0, 0, 0], ["Mn", "1b", 0, 0, 0.5], ["H", "6i", 0.1311, 0.8689, 0.7061]], "relaxed_in": "r²SCAN", "starting_structure": "a calculated one, made by putting other elements into a structure from the Materials Project or the Crystallography Open Database and relaxing it with the learned potential PET-OMat"}, "values": {"sites": {"Rb": {"Vzz_1e21_V_per_m2": 4.59, "asymmetry": 0.26, "isotope": "87Rb", "quadrupole_coupling_size_MHz": 14.8, "highest_NQR_line_MHz": 7.49}, "Mg": {"Vzz_1e21_V_per_m2": -4.31, "asymmetry": 0.05, "isotope": "25Mg", "quadrupole_coupling_size_MHz": 20.8, "highest_NQR_line_MHz": 6.22}, "Mn": {"Vzz_1e21_V_per_m2": 6.76, "asymmetry": 0.79, "Vzz_axis": "at 70° to the line to its nearest atom, an H", "isotope": "55Mn", "quadrupole_coupling_size_MHz": 53.9, "highest_NQR_line_MHz": 14.8}, "H": {"Vzz_1e21_V_per_m2": 0.59, "asymmetry": 0.44, "isotope": "2H", "quadrupole_coupling_size_MHz": 0.041, "highest_NQR_line_MHz": 0.035}}}, "ground_state": {"method": "r²SCAN", "program": "dft", "energy_above_hull_meV_per_atom": 8, "magnetic_order": "antiferromagnetic"}, "notes_on_the_results": {"notes": ["By Löwdin's projections, Mn's d orbitals hold 6.12 electrons, and dxy + dx²−y² − (dxz + dyz)/2 − dz² is +0.46, with z along the axis of Vzz. These counts move charge from anions to cations, so they compare only between sites with like neighbours, and to about 0.03 electron. A positive imbalance makes Vzz more positive, but uneven p orbitals, which aren't counted, often outweigh it.", "The remaining notes are on the crystal's structure and ground state.", "In its magnetic order, a distortion strains the crystal by up to 1.0% and shifts atoms by up to 0.02 Å, which is averaged out in the structure that is given.", "Without a U, the gap in r²SCAN of a compound with moments on an open d shell can be several times too narrow."]}, "run_times": {"this_property": ["r²SCAN single point with electric field gradients (20 atoms, 144 k-points, spin-polarised): 21 s on 16 vCPUs (Intel Xeon).", "r²SCAN single point (20 atoms, 144 k-points, spin-polarised): 47 s on 16 vCPUs (Intel Xeon).", "Together these used 18 vCPU-minutes."]}}